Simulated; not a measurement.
{"formula": "GaSe", "space_group": "R3m", "property": "point defect", "of": {"defect": "I on Se's site", "site": ["Se", "3a", 0, 0, 0.2853]}, "method": {"name": "r²SCAN+rVV10 supercell at one k-point, searched from several starting structures in PBEsol, corrected for its size, and set against HSE06's band edges, with the energies of the states that are stable or nearly so from a larger supercell of 128 atoms", "program": "VASP 6.6.1, with our DFT code for the band edges and the permittivity, and pydefect 0.10.1 for the correction", "known_error": "Twenty donors' levels were 0.15 eV from measured ones on average, but the seven deeper than 0.1 eV were 0.4 off and the worst 1.4; formation energies were 0.5 eV off for Schottky and Frenkel pairs, nearly all in halides, and a like calculation of neutral oxygen vacancies was 0.8 eV off; those tests had no larger supercell."}, "notes": ["I₂ is taken as no richer than at 1000 K and 1 bar, and all else is at 0 K.", "The remaining notes are on the crystal's structure and ground state.", "The gap in r²SCAN+rVV10 is typically 20 to 30% too narrow, by our tests."], "caution": "Some of these results are doubtful; see the notes after them.", "values": {"host_band_gap_eV": 1.84, "stable_charges": [1, 0, -1], "transition_levels": [{"charges": "+1/0", "above_valence_band_eV": 1.27, "below_conduction_band_eV": 0.57}, {"charges": "0/-1", "above_valence_band_eV": 1.29, "below_conduction_band_eV": 0.56}], "formation_energy_with_fermi_level_at_valence_band_top_eV": {"+1": 0.51, "0": 1.78, "-1": 3.06}, "formation_energy_with_fermi_level_in_mid_gap_eV": 1.43, "growth_for_these_energies": {"favours_the_defect": "most", "chemical_potentials_from_elements_at_0_K_eV": {"I": -1.06, "Se": -1.35}, "in_equilibrium_with": ["elemental Ga", "I₂ gas at 1000 K and 1 bar"]}, "unpaired_electrons": {"+1": 0, "0": 1, "-1": 0}, "capture_of_a_carrier": {"charge_before": 0, "captures": "hole", "zero_phonon_line_eV": 1.27, "relaxation_energy_eV": 0.74, "mean_phonon_energy_meV": 16, "huang_rhys_factor": 47.3, "classical_barrier_to_nonradiative_capture_eV": 0.1, "emission_peak_if_radiative_eV": 0.54, "emission_width_at_300_K_eV": 0.47}}, "structure": {"cell": {"a": 3.755, "c": 24.09}, "sites": [["Ga", "3a", 0, 0, 0], ["Ga", "3a", 0, 0, 0.1009], ["Se", "3a", 0, 0, 0.2853], ["Se", "3a", 0, 0, 0.4823]], "relaxed_in": "r²SCAN+rVV10", "starting_structure": "a calculated one from the Materials Project"}, "ground_state": {"method": "r²SCAN+rVV10", "program": "our DFT code", "energy_above_hull_meV_per_atom": 0, "magnetic_order": "none"}, "notes_on_the_results": {"notes": ["Charges from +1 to −1 were calculated, in a supercell of 48 atoms whose images lie 11.2 Å apart. There, at one mean-value k-point, away from Γ, VASP relaxed 18 defect structures with PBEsol, and then, with r²SCAN+rVV10, the best at each charge that the defect held. A relaxation stops, often at its first step in the second functional, once it is predicted to gain under 4 meV more in the first or 8 meV in the second, and that gain is counted. One that runs out of steps may have up to 50 meV left. The size correction (after Kumagai and Oba) uses a static permittivity of 6.1 to 10.4 by axis. Each of two sites of Se had its own search through the charges. The numbers here are for the site Se1, on which the defect costs least in r²SCAN+rVV10, to within 0.05 eV, at a charge of −1.", "Aligned by the mean electrostatic potential, HSE06's valence-band top lies 0.18 eV below r²SCAN+rVV10's, and its conduction-band bottom 0.26 eV above r²SCAN+rVV10's, whose gap is 1.40 eV with the supercell's settings. Unless it is said below, a deep level stays put while those edges move, so its depth changes by that edge's shift.", "With r²SCAN+rVV10, VASP also relaxed the states that are stable or nearly so in a larger supercell, of 128 atoms whose images lie 15.0 Å apart, and corrected them likewise. That changed their energies by +0.02 eV at +1, −0.01 eV at 0 and +0.05 eV at −1. The results include those changes, while the structures, the relaxation that follows a capture and any other state's energy are the first cell's. Counting from the valence-band top, the first cell alone gave (+1/−1) at 1.26 eV.", "At a charge of +1, it has 3 Ga at 2.75 Å, where Se had 3 Ga at 2.46 Å. At a charge of 0, with one unpaired electron and 44% of the atoms' spin on two Ga, it has 2 Ga at 2.68 Å, where Se had 3 Ga at 2.46 Å, and one Ga atom has moved 1.0 Å away from the defect's site. At a charge of −1, it has 2 Ga at 2.66 Å, where Se had 3 Ga at 2.46 Å, and one Ga atom has moved 1.4 Å away from the defect's site.", "At a charge of 0 the defect can capture a hole from the valence-band top, which frees 1.27 eV. The atoms then move, by 6.3 amu^½ Å in mass-weighted distance, and give 0.74 eV to phonons, so the emission peaks at 0.54 eV. By the forces that set off that motion, the phonons' mean energy is 16 meV, and so the Huang–Rhys factor is 47. That makes the band 0.25 eV wide at half its height in the cold, and 0.47 eV at 300 K. The two states' parabolas cross 0.10 eV up, which is the classical barrier to capture without light. Any error in HSE06's gap passes into these energies. Stiff modes rule the phonons' mean energy, so the Huang–Rhys factor is a lower bound. In our tests in GaN, this method's emission peaks were 0.15 to 0.9 eV too low.", "The levels on the other site are only for information, and are from r²SCAN+rVV10's energies in the first supercell, counted from HSE06's valence-band top. On Se2 it costs as much in mid-gap, and has (+1/−1) at 1.29 eV.", "The charge 0 is stable by only 0.01 eV, which is within this method's error, so it may not be stable at all. Only the nearest neighbours are listed, so longer bonds may be left out. An element's sites are numbered in the order in which the structure lists them."]}, "run_times": {"this_property": ["Our DFT code, r²SCAN single point, 2 runs (4 atoms): 5 s (100 k-points) and 12 s (400 k-points) on 4 vCPUs.", "Our DFT code, r²SCAN single point with band energies, 4 runs (4 atoms): from 7 s (100 k-points, bands at 25 k-points) to 11 s (100 k-points, bands at 80 k-points) on 4 vCPUs, summing to 36 s.", "Our DFT code, HSE06 single point with band energies (4 atoms, 196 k-points, bands at 2 k-points): 23 s on 16 vCPUs (AMD EPYC).", "Our DFT code, r²SCAN DFPT Γ-point phonons, permittivity and Born charges with their ground state (4 atoms, 256 k-points, 864-point k-mesh for the density and further k-points of its own for the field's response): 31 s on 16 vCPUs (AMD EPYC).", "pydefect, finite-size charge corrections, 20 runs: 2 to 3 s each on 4 vCPUs, summing to 51 s.", "Its runs, timed or not, include those on the perfect crystal, and any on an element, but not those behind its hull of competing phases."]}}